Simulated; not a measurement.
{"formula": "CaNiCuGe2", "space_group": "I-4m2", "property": "orbital make-up of the electronic states", "method": {"name": "r²SCAN, with Löwdin's projections of the states", "program": "our DFT code", "known_error": "In our tests on 61 crystals, our DFT code and VASP agreed within 0.05 eV on a centre and 1 point on a share nine times in ten, but another choice of orbitals often changes a share by 10 to 60% of itself, and typically moves a centre by 0.1 eV, or by 0.3 for an early metal's d and 0.7 for a metal's p."}, "notes": ["Our DFT code projects the states on free atoms' orbitals, made orthogonal by Löwdin's method, and our own script averages over energy, so counts and shares are approximate.", "A shell's centre is the mean energy of the middle 80% of its filled states, over all its element's atoms, and its marks are the means around their 10% and 90% points. Its count includes its share of the bonds, so a formally empty shell has one too.", "Energies are from the Fermi level, and states are counted down to −12 eV, or −17 for Ge 4s and Ge 4p. A shell may have gaps between its marks, so its centre is a mean and needn't be a level. Weight in a distant band can pull a mark far out, and the centre too.", "Densities of states are of both spins, and are converged to about 5%, except beside narrow peaks and in dips. Those at the Fermi level are averaged over about 0.1 eV, so beside a steep edge they take in its tail.", "The rest of the states lies in shells that aren't named, such as most elements' outer s, or in no orbital, as between the atoms. Most metals' empty p shells aren't projected on, so their neighbours' counts and shares take in part of that weight.", "The empty d shell of Ca is projected on for the shares, and not for the counts.", "The d shell of Ca is wide enough to take in part of the neighbours' states, so its weight at the Fermi level can be too high."], "structure": {"cell": {"a": 4.098, "c": 9.994}, "sites": [["Ca", "2a", 0, 0, 0], ["Ni", "2c", 0, 0.5, 0.25], ["Cu", "2d", 0, 0.5, 0.75], ["Ge", "4e", 0, 0, 0.3718]], "relaxed_in": "r²SCAN", "starting_structure": "a calculated one from the Open Quantum Materials Database"}, "values": {"filled_shells": {"Ni 3d": {"electrons_per_atom": 8.9, "centre_eV": -1.88, "lower_mark_eV": -3.1, "upper_mark_eV": -0.7}, "Cu 3d": {"electrons_per_atom": 9.7, "centre_eV": -3.59, "lower_mark_eV": -4.5, "upper_mark_eV": -2.4}, "Ge 4s": {"electrons_per_atom": 1.5, "centre_eV": -9.0, "lower_mark_eV": -10.8, "upper_mark_eV": -3.6}, "Ge 4p": {"electrons_per_atom": 3.4, "centre_eV": -3.21, "lower_mark_eV": -6.1, "upper_mark_eV": -0.6}}, "states_at_the_fermi_level_per_eV_per_atom": 0.49, "mean_states_per_eV_per_atom_in_ranges_from_the_fermi_level": {"−1.5 to 0 eV": 0.68, "−0.3 to 0 eV": 0.52, "0 to 0.3 eV": 0.44, "0 to 1.5 eV": 0.31}, "shares_at_the_fermi_level_percent": {"Ge 4p": 36, "Ni 3d": 31, "Ca 3d": 15, "Cu 3d": 6, "Ge 4s": 4, "the rest": 7}, "states_at_the_fermi_level_per_eV_per_atom_of_its_element": {"Ca 3d": 0.37, "Ni 3d": 0.78, "Cu 3d": 0.16, "Ge 4s": 0.044, "Ge 4p": 0.45}}, "ground_state": {"method": "r²SCAN", "program": "our DFT code", "energy_above_hull_meV_per_atom": 17, "magnetic_order": "none"}, "notes_on_the_results": {"notes": ["Within 1.5 eV of the Fermi level the density of states, per eV and atom and averaged over about 0.1 eV, is highest (0.98) at −1.15 eV. It stays above half of that from −1.38 to +0.03 eV. Within 1.5 eV of the Fermi level it is lowest (0.19) at the upper end of that range."]}, "run_times": {"this_property": ["Our DFT code, r²SCAN single point with density of states, 2 runs (5 atoms, 9×9×9 k-mesh, 17×17×17 k-mesh for the density of states): 60 to 61 s each on 4 vCPUs (AMD EPYC).", "Of these, the runs added for the analysis of the shells (methods run: r²SCAN) used 4.0 vCPU-minutes.", "Of these, the runs added for the analysis of the Fermi level (methods run: r²SCAN) used 4.1 vCPU-minutes.", "A calculation may also rest on runs that weren't added for it."]}}